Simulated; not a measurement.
{"formula": "CsAg2NbBr8", "space_group": "P-1", "property": "Bader charges", "method": {"name": "r²SCAN+rVV10, with Bader's analysis of the density", "program": "our DFT code", "known_error": "In our tests on over 100 crystals, our DFT code's and VASP's mean charges of an element differed by 0.01 e in the median, and by about 0.3 e at most, in perchlorates, where our DFT code's match a calculation with all the electrons."}, "notes": ["Sites are numbered by element in the order of the structure's list, and are given only where an element's atoms differ by 0.05 e or more.", "A Bader charge is not an oxidation state: in a salt it's usually smaller, and in an alloy it also counts how the atoms share the space.", "Our own script averages the atoms' charges, and gives any maximum of the density on a bond between two like atoms of a non-metal or metalloid to those atoms.", "The remaining notes are on the crystal's structure and ground state.", "r²SCAN+rVV10 puts Cu's and Ag's filled d levels too high, so such a compound's gap is typically 1 to 2 eV too narrow, and can close."], "structure": {"cell": {"a": 6.545, "b": 7.416, "c": 8.685, "alpha": 105.88, "beta": 99.84, "gamma": 87.73}, "sites": [["Cs", "1a", 0, 0, 0], ["Ag", "2i", 0.4606, 0.5107, 0.1843], ["Nb", "1g", 0, 0.5, 0.5], ["Br", "2i", 0.0392, 0.5176, 0.2152], ["Br", "2i", 0.1923, 0.8051, 0.6184], ["Br", "2i", 0.3342, 0.3162, 0.5181], ["Br", "2i", 0.519, 0.7901, 0.055]], "relaxed_in": "r²SCAN+rVV10", "starting_structure": "a calculated one from the Alexandria database"}, "values": {"mean_charges_e": {"Cs": 0.87, "Ag": 0.51, "Nb": 2.14, "Br": -0.5}, "charges_of_unlike_sites_e": {"Br1": -0.52, "Br2": -0.48, "Br3": -0.46, "Br4": -0.55}, "mean_basin_volumes_Å3": {"Cs": 39.6, "Ag": 22.0, "Nb": 12.3, "Br": 35.9}}, "ground_state": {"method": "r²SCAN+rVV10", "program": "our DFT code", "energy_above_hull_meV_per_atom": 79, "magnetic_order": "none"}, "notes_on_the_results": {"notes": ["The basins leave out 4% of the cell, where the density is under 0.001 electrons per bohr³."]}, "run_times": {"this_property": ["Our DFT code, r²SCAN+rVV10 single point with Bader charges (12 atoms, 112 k-points): 20 s on 16 vCPUs (Intel Xeon)."]}}